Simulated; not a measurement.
{"formula": "LaRh2Zn4", "space_group": "P4_2/mnm", "property": "electron–phonon coupling and superconductivity", "method": {"name": "Harmonic phonons and their coupling to the electrons by linear response in r²SCAN, without spin–orbit coupling, and then the isotropic Eliashberg equations, with an assumed μ* of 0.13, the conventional value (arXiv:cond-mat/9604124), which we take at the phonons' root mean square energy", "program": "dft", "known_error": "In our tests on 39 superconductors it gave 0.3 to 5.5 times the measured transition temperature, and typically 1.3 times, on 20 its λ was typically 1.5 times the value inferred from experiment, and a few metals that hardly superconduct, or don't, got transitions of up to 12 K."}, "notes": ["The mesh of phonons stands for a supercell 14 Å wide. The electrons' smearing of 0.4 eV, with which the phonons were calculated, can hide a weak charge-density wave. For the sums over the Fermi surface, the phonons and their coupling were interpolated onto a much denser mesh.", "A transition temperature of zero means that none was found down to 0.1 K.", "Our own script gets the gap at 0 K, which is Δ and not 2Δ, from the isotropic transition by Mitrović's fit, the coherence length from that gap, and the penetration depth from λ and the plasma energy, as means over directions for a crystal without defects."], "caution": "Some of these results are doubtful; see the notes after them.", "structure": {"cell": {"a": 7.672, "c": 4.034}, "sites": [["La", "2a", 0, 0, 0], ["Rh", "4f", 0.2884, 0.2884, 0], ["Zn", "8i", 0.1468, 0.5929, 0]], "relaxed_in": "r²SCAN", "starting_structure": "a calculated one from the Alexandria database"}, "values": {"electron_phonon_coupling_lambda": 0.39, "lambda_by_the_element_that_moves": {"La": 0.07, "Rh": 0.13, "Zn": 0.18}, "three_lowest_branches_share_of_lambda_percent": 25, "most_strongly_coupled_share_of_the_zone_that_gives_half_of_lambda_percent": 47, "superconducting_temperature_K": 0.13, "superconducting_temperature_at_other_mu_star_K": {"0.10": 0.34, "0.16": 0}, "superconducting_temperature_anisotropic_K": 0.14, "superconducting_temperature_by_mcmillans_formula_K": 0.16, "superconducting_temperature_by_allen_and_dynes_formula_K": 0.16, "superconducting_gap_meV": 0.02, "london_penetration_depth_nm": 49, "coherence_length_nm": 5000, "sommerfeld_coefficient_with_phonon_enhancement_mJ_per_K2_per_mol_of_formula_units": 7.9, "states_of_both_spins_at_fermi_level_per_eV_per_atom": 0.34, "plasma_energy_eV": 4.8, "root_mean_square_fermi_speed_1e6_m_per_s": 0.65, "coupling_weighted_logarithmic_mean_phonon_energy_meV": 9.8, "coupling_weighted_root_mean_square_phonon_energy_meV": 13, "lambda_times_mean_square_phonon_energy_meV2": 64, "phonon_energy_below_which_half_of_lambda_lies_meV": 9.6, "highest_phonon_energy_meV": 28}, "ground_state": {"method": "r²SCAN", "program": "dft", "energy_above_hull_meV_per_atom": 40, "magnetic_order": "none"}, "notes_on_the_results": {"notes": ["The anisotropic transition temperature is from equations that let the gap vary over the Fermi surface, and follow the density of states away from the Fermi level. At a quarter of that temperature, the middle 90% of the states at the Fermi level have gaps of 0.016 to 0.025 meV, a spread of 45% of their mean. With a transition under 1 K, that spread is unsure, and isn't among the values.", "With an eighth of the points on the mesh for the Fermi surface, λ comes out within 1%, and the transition within 0.1 K. The full mesh's density of states is within 3% of the converged one. The phonons' own mesh wasn't refined. At q = (0.5, 0, 0) and q = (0.5, 0, 0.5) in the reciprocal axes of the cell that is given, where a distortion would double the primitive cell, the phonons are merely interpolated, so an instability there could be missed."]}, "run_times": {"this_property": ["r²SCAN single point, 2 runs (14 atoms): 12 s (54 k-points) and 40 s (384 k-points) on 4 vCPUs (Intel Xeon).", "r²SCAN relaxation (14 atoms, 160 k-points, 2 steps): 3 s on 16 vCPUs (AMD EPYC).", "r²SCAN DFPT electron–phonon coupling with its ground state, Boltzmann resistivity and Eliashberg equations (14 atoms, 64 k-points, 8-point q-mesh, 1,728-point fine k- and q-mesh): 91 min on 60 vCPUs (Intel Xeon).", "Together these used 91 vCPU-hours."]}}